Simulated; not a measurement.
{"formula": "BaCa2Zn", "space_group": "Immm", "property": "electric field gradients and quadrupole couplings", "method": {"name": "r²SCAN", "program": "dft", "known_error": "In our tests on 74 crystals, 83 quadrupole couplings of various elements lay typically 10% from the measured ones, and within 25% four times in five, though small ones can be far off."}, "notes": ["The gradients are for atoms at rest. Vzz is the tensor's principal value of largest size. A coupling is the size of eQVzz/h, for the isotope's tabulated quadrupole moment Q (Stone, IAEA, INDC(NDS)-0833, 2021)."], "caution": "Some of these results are doubtful; see the notes after them.", "structure": {"cell": {"a": 3.919, "b": 6.16, "c": 12.697}, "sites": [["Ba", "2a", 0, 0, 0], ["Ca", "4j", 0.5, 0, 0.3096], ["Zn", "2c", 0.5, 0.5, 0]], "relaxed_in": "r²SCAN", "starting_structure": "a calculated one from the Alexandria database"}, "values": {"sites": {"Ba": {"Vzz_1e21_V_per_m2": -6.94, "asymmetry": 0.18, "isotope": "137Ba", "quadrupole_coupling_size_MHz": 39.6, "highest_NQR_line_MHz": 19.9}, "Ca": {"Vzz_1e21_V_per_m2": 1.58, "asymmetry": 0.03, "isotope": "43Ca", "quadrupole_coupling_size_MHz": 1.56, "highest_NQR_line_MHz": 0.335}, "Zn": {"Vzz_1e21_V_per_m2": 1.28, "asymmetry": 0.36, "Vzz_axis": "along c", "isotope": "67Zn", "quadrupole_coupling_size_MHz": 3.78, "highest_NQR_line_MHz": 1.11}}}, "ground_state": {"method": "r²SCAN", "program": "dft", "energy_above_hull_meV_per_atom": 43, "magnetic_order": "none"}, "notes_on_the_results": {"notes": ["At Ba and Ca, a coarser mesh of k-points may change the gradient by up to a quarter, or by 0.04 × 10²¹ V/m² where it is small."]}, "run_times": {"this_property": ["r²SCAN single point with electric field gradients, 2 runs (4 atoms): 10 s (3,000 k-points) and 32 s (6,480 k-points) on 16 vCPUs."]}}